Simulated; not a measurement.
{"formula": "ScNi9In2", "space_group": "R-3m", "property": "magnetic ground state among collinear orders", "method": {"name": "r²SCAN", "program": "dft", "known_error": "On metals of V to Ni other than oxides and halides in our tests, it told rightly whether a magnet has a net moment or is an antiferromagnet in 82 of 96, made strong magnets' net moments 14% too large on average, and gave moments to 13 of 22 that have no magnetic order. Its competing phases and elements may have used any of our builds. Put on one zero, their energies agreed within 0.13 meV per atom in nine of ten, but about one magnetic run in fifty ended in another state."}, "notes": ["The moments are spins alone, and a site's is that within a sphere whose radius is about 0.4 of its atom's shortest bond.", "A label such as Ni1 counts that element's sites, in the structure's order.", "Moments that are too large can reverse the polarisation's sign, as they do in iron.", "In our tests r²SCAN made most magnetic metals' net moments too large, a few by over half. A weak moment can be several times too large, and even a large one may not be real."], "caution": "Some of these results are doubtful; see the notes after them.", "structure": {"cell": {"a": 4.795, "c": 23.469}, "sites": [["Sc", "3a", 0, 0, 0], ["Ni", "3b", 0, 0, 0.5], ["Ni", "6c", 0, 0, 0.3339], ["Ni", "18h", 0.1654, 0.8346, 0.2507], ["In", "6c", 0, 0, 0.139]], "relaxed_in": "r²SCAN", "starting_structure": "a calculated one from the Alexandria database"}, "values": {"magnetic_order": "ferromagnetic", "kind_of_order_is_decided_in_this_method": false, "net_moment_μB_per_formula_unit": 3.07, "magnetisation_T": 0.23, "site_moments_μB": {"Sc": -0.09, "Ni1": 0.25, "Ni2": 0.47, "Ni3": 0.4}, "spin_polarisation_at_fermi_level_percent": -52, "list_of_orders": [{"order": "parallel spins", "energy_meV_per_magnetic_atom": 0}, {"order": "spins opposed in none of the Ni3–Ni3 pairs at 3.88 Å and all at 4.18 Å (0.4 μB on only 8/9 of the Ni)", "energy_meV_per_magnetic_atom": 1.5}, {"order": "spins opposed in all of the Ni3–Ni3 pairs at 3.88 Å and none at 4.18 Å (0.3 μB on only 7/9 of the Ni)", "energy_meV_per_magnetic_atom": 15.8}, {"order": "no moments", "energy_meV_per_magnetic_atom": 21}]}, "ground_state": {"method": "r²SCAN", "program": "dft", "energy_above_hull_meV_per_atom": 68}, "notes_on_the_results": {"notes": ["By their coarse meshes of k-points, the list's energies can be several meV off.", "The polarisation is averaged over about 0.1 eV, and is negative since it favours the minority spin.", "The magnetic order is undecided, since the lowest states are too close to rank with confidence. One of them has opposed spins and no net moment, and the values are for another. DFT often gives a metal weak moments that the real one lacks, so this one's may not be real.", "This is the lowest state found from 14 collinear starts. The list's distances and energies, per Ni, are from rougher runs with fewer k-points, on the structure relaxed from parallel spins. With the two compared states relaxed and with the full k-points, the best other state lies 1.5 meV per Ni higher."]}}